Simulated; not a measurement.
{"formula": "Li4Pr3Ge4", "space_group": "Immm", "property": "relaxed structure and formation energy", "method": {"name": "r²SCAN", "program": "our DFT code", "known_error": "On compounds of trivalent lanthanides with 4f in the core in our tests, it missed measured volumes by 1.5% and five formation enthalpies by 0.1 eV per atom on average. Its competing phases and elements may have used one too. Put on one zero, their energies agreed within 0.13 meV per atom in nine of ten, but about one magnetic run in fifty ended in another state."}, "notes": ["A learned potential took the relaxation's first steps, and DFT finished it. No distortion of lower symmetry was looked for, except any that an order of spins or orbitals brings, so the crystal may be unstable against one.", "The hull is built from a list of measured and predicted phases of these elements, in the same method. Most of those were relaxed by a learned potential and then loosely by DFT, which in a few left the potential's cell as it was.", "The states at the Fermi level are averaged over about 0.1 eV.", "A label such as Pr1 counts that element's sites, in the structure's order.", "The formation energy is relative to bcc Li, double hcp Pr and diamond Ge.", "Our list of phases has no other structure of this formula, so none was compared.", "Pr is calculated as trivalent, with its 4f electrons held in the core, so their moment and levels are left out. Its PAW file is pslibrary's, regenerated with an added f projector that was set by agreement with VASP.", "Holding 4f in the core leaves false steps in formation energy from one lanthanide to the next. The energy above the hull mostly cancels these steps. A frozen 4f shell overstates the lanthanides' contraction. In our r²SCAN tests against measured cells, insulators' volumes were typically 2% too large with Pr or Nd and 1 to 2% too small with Dy to Tm, against 0.5% too large with Y, La or Lu."], "values": {"formation_energy_eV_per_atom": -0.747, "energy_above_hull_meV_per_atom": 0, "band_gap_eV": 0.0, "states_at_fermi_level_per_eV_per_atom": 0.24, "unenhanced_sommerfeld_coefficient_mJ_per_K2_per_mol_of_atoms": 0.57, "density_g_per_cm3": 5.41, "volume_Å3_per_atom": 20.69, "magnetic_order_without_4f_moments": "none", "dimensions_of_bonding": 3, "is_polar": false, "nearest_neighbours_Å": {"Ge–Ge": 2.52, "Li–Li": 2.61, "Li–Ge": 2.66, "Pr–Ge": 3.12, "Li–Pr": 3.14}, "neighbours": {"Li": "1 Li at 2.61 Å, 4 Ge (2 at 2.66, 1 at 2.69 and 1 at 2.74 Å) and 3 Pr (2 at 3.14 and 1 at 3.20 Å)", "Pr1": "6 Ge (4 at 3.12 and 2 at 3.16 Å), 8 Li at 3.63 Å and 4 Pr at 3.96 Å", "Pr2": "6 Li (4 at 3.14 and 2 at 3.20 Å), 8 Ge (2 at 3.20, 4 at 3.22 and 2 at 3.64 Å) and 3 Pr (1 at 3.92 and 2 at 3.96 Å)", "Ge1": "1 Ge at 2.52 Å, 2 Li at 2.69 Å and 6 Pr (2 at 3.12 and 4 at 3.22 Å)", "Ge2": "6 Li (4 at 2.66 and 2 at 2.74 Å) and 5 Pr (1 at 3.16, 2 at 3.20 and 2 at 3.64 Å)"}, "lowest_mixture_of_other_formulas": [{"formula": "Li8Pr7Ge10", "space_group": "Cmmm", "share_of_atoms": 0.61, "formation_energy_eV_per_atom": -0.772, "structure_is_from": "the Materials Project"}, {"formula": "LiPrGe", "space_group": "P-62m", "share_of_atoms": 0.306, "formation_energy_eV_per_atom": -0.771, "structure_is_from": "the Materials Project"}, {"formula": "Li15Ge4", "space_group": "I-43d", "share_of_atoms": 0.084, "formation_energy_eV_per_atom": -0.357, "structure_is_from": "the Materials Project"}], "energy_above_that_mixture_meV_per_atom": -11}, "measured": ["Measured at 200 K: a = 4.442 Å, b = 6.844 Å and c = 14.737 Å (Guo et al., Inorganic Chemistry, 2012; COD 4328553). The relaxed volume is 1.6% larger. In the measured cell, the relaxed fractional coordinates put every atom within 0.01 Å of its measured place.", "Measured: volume 20.36 Å³/atom (200 K, diffraction)."], "structure": {"cell": {"a": 4.458, "b": 6.879, "c": 14.848}, "sites": [["Li", "8l", 0, 0.31, 0.3287], ["Pr", "2a", 0, 0, 0], ["Pr", "4j", 0.5, 0, 0.368], ["Ge", "4h", 0, 0.1829, 0.5], ["Ge", "4i", 0, 0, 0.213]], "relaxed_in": "r²SCAN", "before_relaxation": {"source": "a measured one from the Crystallography Open Database", "space_group": "Immm", "cell": {"a": 4.442, "b": 6.844, "c": 14.737}, "sites": [["Li", "8l", 0, 0.3094, 0.3293], ["Pr", "2a", 0, 0, 0], ["Pr", "4j", 0.5, 0, 0.3685], ["Ge", "4h", 0, 0.1841, 0.5], ["Ge", "4i", 0, 0, 0.2134]]}}, "notes_on_the_results": {"notes": ["The relaxed crystal is itself among the listed phases, one from the Materials Project, and the Materials Project or the COD lists a sample in its space group.", "No moments survive from a start with parallel spins."]}, "run_times": {"relaxation_and_ground_state": ["Our DFT code, r²SCAN single point, 3 runs (11 atoms): from 10 s (135 k-points, light settings) to 15 s (135 k-points, spin-polarised, light settings) on 4 vCPUs (AMD EPYC), summing to 39 s.", "Our DFT code, r²SCAN single point (11 atoms, 432 k-points): 10 s on 16 vCPUs (AMD EPYC).", "Our DFT code, r²SCAN relaxation, 2 runs (11 atoms): 13 s (200 k-points, 5 steps) and 16 s (432 k-points, 4 steps) on 16 vCPUs (AMD EPYC).", "Our DFT code, r²SCAN single point with band energies (11 atoms, 192 k-points, bands at 171 k-points): 12 s on 16 vCPUs (AMD EPYC).", "Together these used 16 vCPU-minutes."]}}